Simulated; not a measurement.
{"formula": "Co2Al3", "space_group": "I4/mmm", "property": "magnetic moments under pressure", "method": {"name": "r²SCAN, from cells of slightly less and more volume with the shape and atoms relaxed, at 0 K", "program": "dft", "known_error": "In our tests of r²SCAN on three strongly magnetic metals, the net moment's fall with pressure was within 12% of the measured one in two of them, but three times too small in YFe₂, and in 29 crystals whose d ln m/d ln V was 1 or more, another meta-GGA found no magnetic order in half, and typically differed by a factor of two in the rest."}, "notes": ["The remaining notes are on the crystal's structure and ground state.", "r²SCAN puts the magnetic metals Cr, Fe and Co too low in energy beside many of their compounds, so one that has been made can seem unstable, most of all where that element is among its competing phases.", "r²SCAN can give a metal moments that are too large, or that the real one lacks, and can choose the wrong order."], "caution": "The crystal's structure or ground state is in some doubt; see the notes after the results.", "structure": {"cell": {"a": 2.949, "c": 14.02}, "sites": [["Co", "4e", 0, 0, 0.3981], ["Al", "2a", 0, 0, 0], ["Al", "4e", 0, 0, 0.1899]], "relaxed_in": "r²SCAN", "starting_structure": "a calculated one from the Alexandria database"}, "values": {"log_moment_slope_with_log_volume": 1.5, "hydrostatic_bulk_modulus_GPa": 160}, "ground_state": {"method": "r²SCAN", "program": "dft", "energy_above_hull_meV_per_atom": 19, "magnetic_order": "antiferromagnetic", "kind_of_order_is_decided_in_this_method": false}, "notes_on_the_results": {"notes": ["With 2% less and more volume (steps of 0.02 in ln V), and the shape and atoms relaxed, in the same magnetic order, the pressure changes by +3.34 and −3.06 GPa, which is a bulk modulus of 160 GPa. Each 1% of volume changes a by 0.32% and c by 0.35%.", "The integral of the spin density's size, which is 0.41 μB per atom, changes by −2.92% when squeezed and by +3.07% when stretched, so d ln m/d ln V is 1.50.", "The remaining notes are on the crystal's structure and ground state.", "The magnetic order is undecided, since the lowest states are too close to rank with confidence."]}, "run_times": {"this_property": ["r²SCAN relaxation in a fixed cell, 5 runs (10 atoms, 864 k-points, spin-polarised): from 8 s (1 step) to 19 s (4 steps) on 16 vCPUs (AMD EPYC), summing to 65 s."]}}